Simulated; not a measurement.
{"material": "amorphous Ga₇₅Fe₁₈.₈Co₆.₂", "nominal_atomic_percent": {"Co": 6.2, "Fe": 18.8, "Ga": 75.0}, "how_its_cells_were_made": "The learned potential PET-OMat-S 1.0 cooled 6 melts of about 101 atoms (starting temperature 1000 to 1200 K) at 8.2 to 27 K/ps, with its pressure corrected to DFT's, to 45% of their starting temperature, and then to 300 K in a few ps. VASP, in r²SCAN at one k-point, with collinear spin from a ferromagnetic start, then relaxed each glass's atoms and volume at 0 K. So fast a quench leaves more disorder than a real glass has, and the composition may really crystallise or unmix.", "cell": "Number 2 of 5. One cell's values scatter about the glass's.", "atoms_in_the_cell": {"Co": 7, "Fe": 19, "Ga": 77}, "structure": {"method": "A learned potential's quench, relaxed in r²SCAN by VASP.", "cubic_cell_side_angstrom": 11.702, "positions_angstrom": {"Co": [[5.8, 9.54, 4.35], [7.58, 8.08, 0.6], [11.26, 2.5, 9.23], [1.09, 4.1, 5.67], [3.73, 1.07, 4.58], [9.31, 10.5, 6.99], [3.77, 7.37, 7.64]], "Fe": [[3.05, 4.27, 10.28], [5.96, 4.0, 7.2], [8.66, 5.53, 0.36], [1.26, 4.29, 1.94], [9.55, 3.9, 4.94], [5.92, 1.88, 0.65], [5.37, 1.62, 6.62], [5.13, 5.4, 3.59], [6.65, 2.14, 8.7], [4.19, 6.34, 11.03], [11.06, 7.86, 3.65], [6.5, 6.48, 7.91], [10.66, 2.66, 0.07], [8.78, 6.43, 9.1], [1.96, 2.06, 9.97], [3.46, 0.52, 7.65], [10.99, 10.0, 11.35], [1.86, 5.99, 0.16], [1.22, 8.01, 7.75]], "Ga": [[11.69, 0.48, 10.59], [1.81, 11.33, 5.53], [9.39, 7.32, 1.98], [2.62, 2.36, 6.2], [5.88, 3.67, 2.16], [4.04, 7.71, 3.67], [8.23, 8.5, 7.94], [2.94, 8.14, 0.9], [10.3, 0.4, 1.08], [5.1, 8.26, 9.29], [0.67, 9.47, 9.5], [11.0, 5.31, 0.84], [2.01, 5.92, 6.83], [11.49, 0.25, 3.36], [10.3, 0.86, 7.73], [0.35, 7.85, 11.57], [9.67, 10.38, 9.35], [1.44, 9.13, 3.73], [6.2, 0.34, 4.49], [10.92, 7.08, 8.42], [0.78, 4.04, 10.86], [4.63, 1.29, 2.47], [4.79, 5.88, 6.0], [4.42, 10.81, 5.91], [5.58, 3.99, 11.06], [8.42, 1.95, 3.9], [3.67, 5.39, 1.64], [1.44, 3.72, 8.14], [0.18, 7.53, 5.76], [8.82, 4.55, 2.61], [2.08, 6.67, 9.52], [5.61, 8.41, 6.5], [5.44, 11.47, 8.79], [6.68, 7.28, 4.24], [4.82, 3.26, 4.81], [8.65, 10.24, 0.44], [7.07, 9.34, 2.44], [7.18, 0.56, 10.7], [6.77, 6.49, 10.63], [9.82, 0.31, 5.26], [11.02, 9.5, 1.99], [2.98, 11.47, 10.12], [7.58, 9.93, 5.63], [0.0, 10.07, 7.06], [7.03, 9.65, 10.19], [8.12, 2.93, 0.53], [9.48, 7.99, 10.83], [11.5, 5.36, 4.08], [1.65, 10.33, 0.37], [4.37, 10.03, 2.47], [1.1, 0.68, 8.11], [3.04, 9.63, 8.29], [9.17, 6.62, 4.54], [1.39, 1.95, 0.86], [1.03, 6.79, 2.34], [4.96, 11.33, 0.14], [11.55, 2.14, 5.2], [7.5, 4.37, 9.19], [5.31, 8.59, 0.22], [8.69, 5.54, 6.89], [4.15, 2.7, 8.62], [10.09, 9.4, 4.99], [2.77, 8.58, 5.86], [7.56, 0.3, 7.32], [2.32, 11.51, 2.8], [7.96, 2.76, 6.5], [2.03, 2.46, 3.5], [8.99, 2.07, 9.72], [2.74, 5.02, 4.17], [10.94, 2.91, 2.66], [7.48, 0.54, 1.93], [4.45, 5.32, 8.64], [7.1, 4.64, 4.83], [10.05, 4.59, 9.94], [6.52, 6.29, 1.71], [3.79, 2.11, 11.47], [10.69, 3.7, 7.19]]}}, "density": {"method": "The volume that VASP's r²SCAN gave after the learned potential's quench.", "known_error": "Against 31 measured amorphous metals it was 3% high on average, and its root-mean-square error in a change was 9%.", "g_per_cm3": 7.09}}